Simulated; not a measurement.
{"formula": "Y2Ni3PtGe4", "space_group": "P-4m2", "property": "Bader charges", "method": {"name": "r²SCAN, with Bader's analysis of the density", "program": "our DFT code", "known_error": "In our tests on over 100 crystals, our DFT code's and VASP's mean charges of an element differed by 0.01 e in the median, and by about 0.3 e at most, in perchlorates, where our DFT code's match a calculation with all the electrons."}, "notes": ["Sites are numbered by element in the order of the structure's list, and are given only where an element's atoms differ by 0.05 e or more.", "A Bader charge is not an oxidation state: in a salt it's usually smaller, and in an alloy it also counts how the atoms share the space.", "Our own script averages the atoms' charges, and gives any maximum of the density on a bond between two like atoms of a non-metal or metalloid to those atoms.", "Electrons between the atoms, as in an electride, count as an atom's unless the density has a maximum there.", "The values leave out spin–orbit coupling.", "The remaining notes are on the crystal's structure and ground state.", "r²SCAN can give a metal moments that are too large, or that the real one lacks, and can choose the wrong order."], "caution": "The crystal's structure or ground state is in some doubt; see the notes after the results.", "structure": {"cell": {"a": 4.068, "c": 9.845}, "sites": [["Y", "2g", 0, 0.5, 0.2558], ["Ni", "1a", 0, 0, 0], ["Ni", "2g", 0, 0.5, 0.6206], ["Pt", "1b", 0.5, 0.5, 0], ["Ge", "1c", 0.5, 0.5, 0.5], ["Ge", "1d", 0, 0, 0.5], ["Ge", "2g", 0, 0.5, 0.855]], "relaxed_in": "r²SCAN", "starting_structure": "a calculated one from the Alexandria database"}, "values": {"mean_charges_e": {"Y": 1.75, "Ni": -0.46, "Pt": -1.16, "Ge": -0.24}, "charges_of_unlike_sites_e": {"Ni1": -0.1, "Ni2": -0.64}, "mean_basin_volumes_Å3": {"Y": 15.0, "Ni": 14.3, "Pt": 21.9, "Ge": 17.0}}, "ground_state": {"method": "r²SCAN", "program": "our DFT code", "energy_above_hull_meV_per_atom": 3, "magnetic_order": "ferromagnetic", "kind_of_order_is_decided_in_this_method": false}, "notes_on_the_results": {"notes": ["The remaining notes are on the crystal's structure and ground state.", "The magnetic order is undecided, since the lowest states are too close to rank with confidence."]}, "run_times": {"this_property": ["Our DFT code, r²SCAN single point with Bader charges (10 atoms, 576 k-points, spin-polarised): 61 s on 16 vCPUs (AMD EPYC)."]}}